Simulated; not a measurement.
{"formula": "CsHg2F7", "space_group": "Cmmm", "property": "band gap", "method": {"name": "HSE06, without phonons or spin–orbit coupling", "program": "dft", "known_error": "In our tests HSE06 left no gap in two magnets that are measured to have one of about 1 eV or more."}, "notes": ["The calculation keeps the crystal's symmetry, so it could miss a gap that needs orbitals or charges to order, or atoms to pair.", "The remaining notes are on the crystal's structure and ground state.", "Without a U, r²SCAN+rVV10 can turn an insulating oxide or halide with moments into a metal.", "r²SCAN+rVV10 can give a metal moments that are too large, or that the real one lacks, and can choose the wrong order."], "caution": "The crystal's structure or ground state is in some doubt; see the notes after the results.", "structure": {"cell": {"a": 6.486, "b": 12.813, "c": 4.297}, "sites": [["Cs", "2a", 0, 0, 0], ["Hg", "4j", 0, 0.3262, 0.5], ["F", "2c", 0.5, 0, 0.5], ["F", "4i", 0, 0.322, 0], ["F", "8q", 0.1873, 0.1541, 0.5]], "relaxed_in": "r²SCAN+rVV10", "starting_structure": "a calculated one from the Alexandria database"}, "values": {"band_gap_eV": 0.0, "sizes_of_the_largest_moments_within_atomic_spheres_μB": {"F": 0.33, "Hg": 0.32}}, "ground_state": {"method": "r²SCAN+rVV10", "program": "dft", "energy_above_hull_meV_per_atom": 35, "band_gap_eV": 0.0, "band_gap_with_spin_orbit_eV": 0.0, "magnetic_order": "antiferromagnetic", "kind_of_order_is_decided_in_this_method": false}, "notes_on_the_results": {"notes": ["The remaining notes are on the crystal's structure and ground state.", "The magnetic order is undecided, since the lowest states are too close to rank with confidence."]}, "run_times": {"this_property": ["HSE06 single point with band energies (20 atoms, 70 k-points, bands at 10 k-points, spin-polarised): 3.2 min on 32 vCPUs (Intel Xeon)."]}}